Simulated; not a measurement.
{"property": "how strain changes a hop's barrier", "host": "zinc-blende ZnSe", "formula": "ZnSe", "defect": "Cl on a site of Se paired with a vacancy of Se", "symbol": "Cl_Se–v_Se", "method": "Plane-wave PAW DFT, in a supercell of 256 sites with one k-point away from Γ, Gaussian smearing of 0.01 eV and no symmetry, at 0 K and without vibrations, dispersion or spin–orbit coupling. The starts are the lowest form and the highest saddle of the lowest path for long-range travel that a search with elastic bands had found in r²SCAN, without strain and with an older build. That path keeps the vacancy within 5.6 Å of the guest. r²SCAN relaxed the atoms to 0.005 eV/Å without strain, and to 0.01 at each strain of the series. The saddle, to twice those forces, came from a minimum-mode search that tested its curvature and order once but not its ends, and was mostly followed by relaxations across that mode and our own Newton steps along it. HSE06 and PBEsol each moved the atoms again, without strain. Each method has its own lattice and elastic constants, and its cutoff's middle is 450 eV in r²SCAN, 390 eV in HSE06 and 390 eV in PBEsol. Each relaxed cell was searched for lower electronic states. A strained one starts from the unstrained structure and magnetic order, so another form may come lower under strain. Dipoles come from the stress less the perfect supercell's, averaged over the defect's own symmetry. Charged formation energies have Kumagai and Oba's correction, with r²SCAN's static permittivity and its slope in the strain. Their dipoles take the band edge's own slope, in place of the program's estimated offset. A barrier is a plain difference of energies.", "known_error": "This kind missed its check against measurements. The main methods missed five measured migration volumes, all small, by 93% of their mean size on average. Only one was in a host with a gap, germanium, where r²SCAN has the right sign but over twice the size. No saddle's anisotropy was checked. A migration volume can depend on the supercell's size, mostly in oxides and Ge. In r²SCAN a larger supercell changed 13 of 77 migration volumes by over 10% and 0.5 Å³, with a median of 19% among those. Ten of them were among the 32 in oxides, and two among the five in Ge.", "definitions": "Strain and stress are positive in tension. The conventional cell's a lies along x and its b in the plane of x and y, and tensors are listed as xx, yy, zz, yz, xz and xy. The elastic dipole is minus the formation energy's slope in the strain, with the atoms' chemical potentials fixed. The relaxation volume is that energy's slope in the pressure, where 1 Å³ is 6.24 meV/GPa. It's the crystal's change of volume at a fixed number of sites. An atom's listed neighbours are only its nearest, and may leave out bonds that are over about a tenth longer. So these volumes and the series leave out the new site that a vacancy's atom may take elsewhere, which its formation volume and enthalpy would include. A charged defect's values depend on where its electrons go, and have the Fermi level tied to the valence band's top unless they name the conduction band. Where a strain splits either edge, dipoles and slopes take its mean. The barrier is the saddle's energy over the lowest form's, which needn't lie beside it, and leaves out the defect's formation. The migration dipole is the saddle's less the mean over the lowest form's orientations, and a positive migration volume means that pressure raises the barrier. Under biaxial strain the crystal is a film on the named plane with a free face, and under uniaxial stress a bar along the named direction with free sides, both by linear elasticity. Slopes are for the printed orientation under each equivalent plane or direction. The series takes at each sign the one that lowers the energy most, as if the defect could turn, and does so for the form and the saddle separately, so it gives the easiest copy of this hop, which needn't be enough for long-range travel. The barrier's slopes hold only while a strain splits the lowest form's orientations by less than kT.", "notes": ["Another saddle on the path lay within 0.15 eV of this one, and could become the highest under strain.", "Another form lay within 0.15 eV of the lowest, and could fall below it under strain.", "This charge needn't be the stable one at a given Fermi level."], "host_crystal": {"space_group": "F-43m", "a_b_c_Å": {"r²SCAN": [5.667, 5.667, 5.667], "HSE06": [5.701, 5.701, 5.701], "PBEsol": [5.634, 5.634, 5.634]}, "volume_per_atom_Å3": {"r²SCAN": 22.74, "HSE06": 23.16, "PBEsol": 22.35}, "bulk_modulus_GPa": {"r²SCAN": 65, "HSE06": 62, "PBEsol": 65}, "elastic_constants_in_r²SCAN_GPa": {"C11": 90, "C12": 53, "C44": 41}, "band_gap_eV": {"r²SCAN": 1.88, "HSE06": 2.34, "PBEsol": 1.24}, "gap_under_pressure_meV_per_GPa": {"r²SCAN": 65.6, "HSE06": 72.1, "PBEsol": 60.9}}, "lowest_form": {"charge": 1, "net_spin_μB": 0, "structure_in_r²SCAN": {"point_group_within_0.04_Å": "m", "in_words": "One Cl has 3 Zn at 2.48 to 2.53 Å, and lies 0.17 Å from a site of Se, which in the perfect crystal has 4 neighbours at a mean 2.45 Å. One Zn lies between the sites, with 1 Zn at 2.46 Å and 2 Se at 2.58 Å. A site of Se, which in the perfect crystal has 4 neighbours at a mean 2.45 Å, is empty, with 1 Zn at 2.10 Å and 2 Zn at 2.84 Å from its middle. A site of Zn, which in the perfect crystal has 4 neighbours at a mean 2.45 Å, is empty, with 2 Se at 2.31 Å and 1 Cl at 2.62 Å from its middle. The host's other largest moves are Zn by 0.39 Å, Zn by 0.39 Å and Zn by 0.37 Å.", "nearest_atoms_Å": ["Zn -0.66 0.66 0.73", "Cl 1.70 -1.70 -0.79", "Zn -2.40 2.40 0.61", "Se -1.20 -1.50 2.05", "Se 1.49 1.20 2.05", "Zn 0.17 -3.12 -2.13", "Zn 3.12 -0.17 -2.13", "Zn 3.10 -3.10 0.78", "Zn -2.90 -0.42 -2.28", "Zn 0.42 2.90 -2.28"]}, "Bader_charges_and_volumes_in_r²SCAN": "Cl -0.66 e and 30.2 Å³; Zn +0.35 e and 25.2 Å³; the perfect host's Se -0.84 e and 30.9 Å³; the perfect host's Zn +0.84 e and 14.6 Å³", "elastic_dipole_eV": {"r²SCAN": [-1.2, -1.2, -1.4, 1.5, -1.5, 0.7], "HSE06": [-0.3, -0.3, -0.3, 1.6, -1.6, 0.8], "PBEsol": [-1.8, -1.8, -2.4, 1.4, -1.4, 0.3]}, "relaxation_volume_Å3": {"r²SCAN": -3.1, "HSE06": -0.7, "PBEsol": -5.0}, "relaxation_volume_with_the_Fermi_level_at_the_conduction_band_Å3": {"r²SCAN": 7.4, "HSE06": 10.9, "PBEsol": 4.8}}, "saddle": {"charge": 1, "net_spin_μB": 0, "structure_in_r²SCAN": {"point_group_within_0.04_Å": "1", "in_words": "One Cl has 2 Zn at 2.44 to 2.46 Å, 1 Zn at 2.67 Å and 1 Zn at 2.87 Å, and lies 0.24 Å from a site of Se, which in the perfect crystal has 4 neighbours at a mean 2.45 Å. One Se lies between the sites, with 3 Zn at 2.39 to 2.42 Å. One Zn lies between the sites, with 1 Se at 2.39 Å, 1 Zn at 2.40 Å, 1 Se at 2.58 Å, 1 Zn at 2.84 Å and 1 Cl at 2.87 Å. A site of Se, which in the perfect crystal has 4 neighbours at a mean 2.45 Å, is empty, with 3 Zn at 3.04 to 3.05 Å from its middle. A site of Se, which in the perfect crystal has 4 neighbours at a mean 2.45 Å, is empty, with 2 Zn at 2.35 to 2.38 Å and 1 Zn at 2.61 Å from its middle. A site of Zn, which in the perfect crystal has 4 neighbours at a mean 2.45 Å, is empty, with 1 Se at 2.41 Å and 1 Cl at 2.63 Å from its middle. The host's other largest moves are Zn by 0.60 Å, Zn by 0.59 Å, Zn by 0.59 Å and Zn by 0.49 Å.", "nearest_atoms_Å": ["Se -0.02 -1.39 0.54", "Zn -0.53 0.90 1.01", "Cl -0.93 1.93 -1.63", "Zn -2.15 -2.36 0.01", "Zn 0.54 -2.35 2.69", "Zn -2.28 0.91 2.66", "Se 1.81 1.91 1.44", "Zn 0.54 3.42 -2.89", "Zn -2.44 0.42 -2.86", "Zn -2.25 3.07 0.39", "Zn 0.13 -2.76 -3.07", "Zn 3.68 0.83 -3.12", "Zn 3.61 -2.75 0.40"]}, "Bader_charges_and_volumes_in_r²SCAN": "Cl -0.67 e and 28.9 Å³; Se -0.84 e and 35.4 Å³; Zn +0.34 e and 18.2 Å³", "elastic_dipole_eV": {"r²SCAN": [6.1, 9.9, 6.0, 5.2, 0.6, -3.8], "HSE06": [6.9, 10.1, 6.9, 5.1, 0.6, -3.6], "PBEsol": [5.7, 9.0, 5.6, 4.7, 0.5, -3.5]}, "relaxation_volume_Å3": {"r²SCAN": 17.9, "HSE06": 20.5, "PBEsol": 16.7}, "relaxation_volume_with_the_Fermi_level_at_the_conduction_band_Å3": {"r²SCAN": 28.5, "HSE06": 32.1, "PBEsol": 26.4}}, "hop": {"largest_moves_between_its_ends": "Se by (2.7, -0.1, -2.7) Å, Zn by (1.0, -1.8, 0.5) Å and Cl by (-0.7, 0.8, 0.6) Å", "barrier_eV": {"r²SCAN": 2.17, "HSE06": 2.08, "PBEsol": 1.97}, "migration_dipole_eV": {"r²SCAN": [7.4, 11.1, 7.2, 5.2, 0.6, -3.8], "HSE06": [7.2, 10.3, 7.2, 5.1, 0.6, -3.6], "PBEsol": [7.7, 11.1, 7.6, 4.7, 0.5, -3.5]}, "migration_volume_Å3": {"r²SCAN": 21.1, "HSE06": 21.2, "PBEsol": 21.6}, "slopes_of_the_barrier": {"meV_per_%_of_biaxial_strain": {"(0 0 1)": {"r²SCAN": -100, "HSE06": -92, "PBEsol": -97}, "(0 1 0)": {"r²SCAN": -15, "HSE06": -25, "PBEsol": -21}, "(1 0 0)": {"r²SCAN": -97, "HSE06": -93, "PBEsol": -94}}, "meV_per_%_of_strain_under_uniaxial_stress": {"[1 1 0]": {"r²SCAN": -13, "HSE06": -10, "PBEsol": -15}, "[1 -1 0]": {"r²SCAN": -89, "HSE06": -82, "PBEsol": -84}, "[1 0 -1]": {"r²SCAN": -2, "HSE06": -7, "PBEsol": -6}, "[0 1 1]": {"r²SCAN": -101, "HSE06": -97, "PBEsol": -94}, "[0 1 -1]": {"r²SCAN": 3, "HSE06": 4, "PBEsol": -1}, "[1 0 1]": {"r²SCAN": -14, "HSE06": -18, "PBEsol": -16}}}, "classical_rates_with_an_assumed_prefactor_of_1e13_per_s": {"at_400_°C": {"log10_of_hops_per_s": {"r²SCAN": -3.3, "HSE06": -2.6, "PBEsol": -1.7}, "factor_at_1_GPa_of_pressure": {"r²SCAN": 0.1, "HSE06": 0.1, "PBEsol": 0.097}, "range_of_the_methods_in_decades": 1.5}}}, "agreement_of_the_methods": "Each of the defect's volumes and slopes has 3 methods. Of the 12 that aren't close to zero, they agree on every sign, and their range is a median 18% of the largest size.", "series_in_r²SCAN": {"hydrostatic_pressure": {"volume_change_%": [-1.5, 0.0, 1.5], "pressure_GPa": [1.01, 0.0, -0.94], "lowest_form": {"mean_distance_from_Cl_to_its_3_nearest_Zn_Å": [2.483, 2.497, 2.512], "mean_distance_from_an_empty_site_of_Se_to_its_neighbours_less_any_that_has_left_its_site_Å": [2.503, 2.591, 2.658]}, "saddle": {"mean_distance_from_Cl_to_its_3_nearest_Zn_Å": [2.509, 2.524, 2.539], "mean_distance_from_an_empty_site_of_Se_to_its_neighbours_less_any_that_has_left_its_site_Å": [2.708, 2.746, 2.781]}, "barrier_eV": [2.306, 2.172, 2.047]}, "biaxial_strain_on_(0 0 1)_unless_another_is_named": {"strain_%": [-2.0, -1.0, 0.0, 1.0, 2.0], "stress_GPa": [-1.73, -0.84, 0.0, 0.78, 1.52], "volume_change_per_unit_strain": 0.83, "lowest_form": {"plane": ["(0 1 0)", "(0 1 0)", null, "(0 0 1)", "(0 0 1)"], "mean_distance_from_Cl_to_its_3_nearest_Zn_Å": [2.48, 2.488, 2.497, 2.503, 2.51], "mean_distance_from_an_empty_site_of_Se_to_its_neighbours_less_any_that_has_left_its_site_Å": [2.465, 2.537, 2.591, 2.621, 2.648]}, "saddle": {"plane": ["(0 1 0)", "(0 1 0)", null, "(0 0 1)", "(0 0 1)"], "mean_distance_from_Cl_to_its_3_nearest_Zn_Å": [2.498, 2.513, 2.524, 2.529, 2.536], "mean_distance_from_an_empty_site_of_Se_to_its_neighbours_less_any_that_has_left_its_site_Å": [2.708, 2.726, 2.746, 2.764, 2.782]}, "barrier_eV": [2.211, 2.189, 2.172, 2.074, 1.976]}, "uniaxial_stress_along_[1 1 0]_unless_another_is_named": {"strain_%": [-1.0, 0.0, 1.0], "stress_GPa": [-0.83, 0.0, 0.8], "volume_change_per_unit_strain": 0.42, "lowest_form": {"direction": ["[0 1 -1]", null, "[1 0 -1]"], "mean_distance_from_Cl_to_its_3_nearest_Zn_Å": [2.49, 2.497, 2.499], "mean_distance_from_an_empty_site_of_Se_to_its_neighbours_less_any_that_has_left_its_site_Å": [2.57, 2.591, 2.619]}, "saddle": {"direction": ["[0 1 -1]", null, "[0 1 1]"], "mean_distance_from_Cl_to_its_3_nearest_Zn_Å": [2.525, 2.524, 2.536], "mean_distance_from_an_empty_site_of_Se_to_its_neighbours_less_any_that_has_left_its_site_Å": [2.736, 2.746, 2.753]}, "barrier_eV": [2.184, 2.172, 2.086]}}, "run_times": ["r²SCAN relaxation and search for lower states of the perfect supercell, in the DFT code (256 atoms): 343 s on 32 vCPUs (Intel Xeon).", "r²SCAN relaxation and search for lower states, in the DFT code (255 atoms): 678 s on 32 vCPUs (AMD EPYC 9755).", "r²SCAN relaxations and searches for lower states under strain of the perfect supercell, in the DFT code, 6 runs (256 atoms): 743 to 1,732 s each on 32 vCPUs (AMD EPYC 9755, Intel Xeon 6975P-C).", "r²SCAN relaxations and searches for lower states under strain, in the DFT code (255 atoms): 4,812 s on 32 vCPUs (AMD EPYC 9755).", "r²SCAN saddle search and search for lower states, in the DFT code (255 atoms): 3,952 s on 32 vCPUs (Intel Xeon 6975P-C).", "r²SCAN saddle searches and searches for lower states under strain, in the DFT code (255 atoms): 5,780 s on 32 vCPUs (AMD EPYC 9755).", "HSE06 relaxation and search for lower states of the perfect supercell, in the DFT code (256 atoms): 89 s on one H100.", "HSE06 relaxation and search for lower states, in the DFT code (255 atoms): 98 s on one H100.", "HSE06 saddle search and search for lower states, in the DFT code (255 atoms): 124 s on one H100.", "PBEsol relaxation and search for lower states of the perfect supercell, in the DFT code (256 atoms): 365 s on 32 vCPUs (AMD EPYC 9755).", "PBEsol relaxation and search for lower states, in the DFT code (255 atoms): 504 s on 32 vCPUs (AMD EPYC 9755).", "PBEsol saddle search and search for lower states, in the DFT code (255 atoms): 559 s on 32 vCPUs (AMD EPYC 9755)."]}